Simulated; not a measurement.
{"formula": "PbAcAg2F8", "space_group": "P-1", "property": "band gap", "method": {"name": "HSE06, without phonons or spin–orbit coupling", "program": "dft", "known_error": "We have no test on such magnets, and in our tests on 44 magnetic insulators of 3d metals HSE06 missed the measured gap by 0.7 eV on average."}, "notes": ["Spin–orbit coupling, which is left out, may narrow or close this gap.", "In our tests on 186 insulators with lead, it took 0.3 eV off the gap in the median, and up to 1.4.", "HSE06 with spin–orbit coupling isn't set up here for magnets.", "Coordinates of k are in the reciprocal axes of the conventional cell.", "The remaining notes are on the crystal's structure and ground state.", "Without a U, r²SCAN can turn an insulating oxide or halide with moments into a metal.", "r²SCAN can give a metal moments that are too large, or that the real one lacks, and can choose the wrong order."], "caution": "The crystal's structure or ground state is in some doubt; see the notes after the results.", "values": {"band_gap_eV": 0.17, "gap_type": "direct", "valence_top_at": "zone-boundary point k = (0.5, 0, 0)", "conduction_bottom_at": "zone-boundary point k = (0.5, 0, 0)", "least_direct_gap_eV": 0.17, "band_gap_with_spin_orbit_eV": null, "sizes_of_the_largest_moments_within_atomic_spheres_μB": {"Ag": 0.34}}, "structure": {"cell": {"a": 4.21, "b": 5.677, "c": 8.345, "alpha": 84.69, "beta": 89.88, "gamma": 84.81}, "sites": [["Ag", "2i", 0.4815, 0.4883, 0.2302], ["Pb", "1a", 0, 0, 0], ["Ac", "1b", 0, 0, 0.5], ["F", "2i", 0.0505, 0.749, 0.7645], ["F", "2i", 0.059, 0.747, 0.2734], ["F", "2i", 0.4614, 0.2541, 0.9798], ["F", "2i", 0.4655, 0.2444, 0.4645]], "relaxed_in": "r²SCAN", "starting_structure": "a calculated one from the Alexandria database"}, "ground_state": {"method": "r²SCAN", "program": "dft", "energy_above_hull_meV_per_atom": 74, "band_gap_eV": 0.0, "band_gap_with_spin_orbit_eV": 0.0, "magnetic_order": "ferromagnetic", "kind_of_order_is_decided_in_this_method": false}, "notes_on_the_results": {"notes": ["Both edges belong to the minority spin.", "The valence bands are as high at the zone-boundary point k = (0, 0.5, 0.5), to within 0.01 eV.", "The conduction bands are as low at the zone-boundary point k = (0.5, 0, −0.5), to within 0.01 eV.", "The remaining notes are on the crystal's structure and ground state.", "The magnetic order is undecided, since the lowest states are too close to rank with confidence.", "The ground state's Fermi level lies about 0.2 eV above a gap of about 0.4 eV, with 1 electron between them for every 12 atoms, and about 0.1 eV below a gap of about 3.6 eV, with 1 hole between them for every 12 atoms."]}, "run_times": {"this_property": ["HSE06 single point with band energies, 3 runs (12 atoms, 80 k-points, spin-polarised): from 66 s (bands at 7 k-points) to 84 s (bands at 14 k-points) on 32 vCPUs (Intel Xeon), summing to 3.8 min.", "PBEsol+U single point, 2 runs (12 atoms, 18 k-points, spin-polarised): 20 to 21 s each on 4 vCPUs (Intel Xeon).", "PBEsol+U search for the lowest filling of the orbitals (12 atoms, 18 k-points, spin-polarised, light settings): 52 s on 4 vCPUs (Intel Xeon).", "Together these used 2.1 vCPU-hours."]}}